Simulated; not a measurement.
{"formula": "K2Mg2AsP", "space_group": "P4mm", "property": "self-trapping of a carrier as a small polaron", "of": {"carrier": "hole"}, "method": {"name": "r²SCAN+rVV10 supercell at one k-point, searched from several distortions in PBEsol, with the carrier's self-interaction avoided by taking its energy from an orbital of the distorted, neutral cell and its forces from a run with a twentieth of it", "program": "VASP 6.6.1, with our DFT code for the permittivities", "known_error": "In 34 cases in oxides and halides, of which only three were free holes, it agreed with measurement on whether a carrier traps itself."}, "notes": ["A starting distortion around a single atom was calculated for As and P, and for no other element.", "Only a few of the crystal's bonds and sites were distorted, so a trap elsewhere isn't ruled out.", "The remaining notes are on the crystal's structure and ground state.", "The gap in r²SCAN+rVV10 is typically 20 to 30% too narrow, by our tests."], "values": {"trapping_energy_eV": 0.0}, "structure": {"cell": {"a": 4.481, "c": 7.607}, "sites": [["K", "1a", 0, 0, 0], ["K", "1b", 0.5, 0.5, 0.2791], ["Mg", "2c", 0.5, 0, 0.645], ["As", "1a", 0, 0, 0.4495], ["P", "1b", 0.5, 0.5, 0.8278]], "relaxed_in": "r²SCAN+rVV10", "starting_structure": "a calculated one from the Open Quantum Materials Database"}, "ground_state": {"method": "r²SCAN+rVV10", "program": "our DFT code", "energy_above_hull_meV_per_atom": 2, "magnetic_order": "none"}, "notes_on_the_results": {"notes": ["The supercell has 48 atoms, and its images lie 11.8 Å apart. In that cell, at one mean-value k-point, away from Γ, VASP relaxed two starting distortions with PBEsol, in which none bound the hole, and then the likeliest of them with r²SCAN+rVV10. In r²SCAN+rVV10, at that k-point, the undistorted cell's highest filled orbital is 44% on As, 38% on P and 14% on K, counting only what lies within spheres about the atoms.", "No self-trapped hole was found. From the likeliest starting structure it spread too far to count as localised in both functionals, even when the forces that it exerts on the atoms were artificially increased. So the trapping energy is given as 0. A large polaron, wider than the cell, isn't ruled out."]}, "run_times": {"this_property": ["Our DFT code, r²SCAN single point, 2 runs (6 atoms): 7 s (75 k-points) and 12 s (294 k-points) on 4 vCPUs (Intel Xeon).", "Our DFT code, r²SCAN single point with band energies, 2 runs (6 atoms, 75 k-points): 6 s (bands at 12 k-points) and 18 s (bands at 64 k-points) on 4 vCPUs.", "Our DFT code, r²SCAN DFPT Γ-point phonons, permittivity and Born charges with their ground state (6 atoms, 100 k-points, further k-points of its own for the field's response): 39 s on 4 vCPUs (AMD EPYC).", "pydefect, finite-size charge corrections, 3 runs: 2 to 3 s each on 4 vCPUs (AMD EPYC), summing to 7 s."]}}